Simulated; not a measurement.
{"formula": "Ca2HfMoO6", "space_group": "P2_1/c", "property": "effective masses", "method": {"name": "r²SCAN+U without spin–orbit coupling or phonons, as the bare bands' conductivity masses, averaged over each edge's carriers at 300 K", "program": "The DFT code and BoltzTraP2 26.3.1"}, "notes": ["A carrier's mass is the harmonic mean over directions.", "The distance to the next band is the least at one k-point, among the states within 0.1 eV of the edge.", "The moments are held in their order, which a real crystal may have lost at 300 K. Another order, even of nearly the same energy, can halve or double a heavy mass.", "Values are capped at 50 mₑ. A heavier mass is only rough, and the interpolation's noise can make it far too light.", "These masses can depend strongly on the U, and with the same U two codes differed by a quarter in one of our tests. Real carriers in such a crystal may hop as small polarons, which are left out.", "The remaining notes are on the crystal's structure and ground state.", "The gap in r²SCAN+U may be too narrow, but a U on Mo or W can also open a gap in a crystal that is really a metal.", "r²SCAN+U can choose the wrong magnetic order, or give one to a crystal that really has none."], "caution": "Some of these results are doubtful; see the notes after them.", "values": {"electron_mass_mₑ": 7.7, "electron_masses_by_direction_mₑ": {"normal to the ab plane": 2.7, "along a": "over 50", "along b": "over 50"}, "electron_density_of_states_mass_mₑ": 13, "effective_density_of_conduction_states_at_300_K_per_cm3": 1.2e+21, "distance_to_the_next_conduction_band_of_its_spin_eV": 0.0, "hole_mass_mₑ": 4.6, "hole_masses_by_direction_mₑ": {"along a": 1.8, "along b": 11, "normal to the ab plane": "over 50"}, "hole_density_of_states_mass_mₑ": 7.8, "effective_density_of_valence_states_at_300_K_per_cm3": 5.4e+20, "distance_to_the_next_valence_band_of_its_spin_eV": 0.0}, "structure": {"cell": {"a": 5.532, "b": 5.695, "c": 9.623, "beta": 125.35}, "sites": [["Ca", "4e", 0.2651, 0.0512, 0.7493], ["Hf", "2a", 0, 0, 0], ["Mo", "2d", 0.5, 0, 0.5], ["O", "4e", 0.1538, 0.0337, 0.2541], ["O", "4e", 0.2551, 0.7063, 0.0563], ["O", "4e", 0.3553, 0.2087, 0.0521]], "relaxed_in": "r²SCAN+U (U = 2.7 eV on Mo)", "starting_structure": "a calculated one from the Alexandria database"}, "ground_state": {"method": "r²SCAN+U", "program": "dft", "energy_above_hull_meV_per_atom": 10, "magnetic_order": "antiferromagnetic"}, "notes_on_the_results": {"notes": ["Electrons: 2.66 mₑ normal to the ab plane, 140 along a and 210 along b, with a harmonic mean of 7.75. Their density-of-states mass, with all bands and valleys, is 13.3 mₑ. At the edge's own wavevector, the next band of its spin lies 0.04 eV higher. Among the states within 0.1 eV of the edge, that vertical distance falls to zero.", "Holes: 1.82 mₑ along a, 10.9 along b and 100 normal to the ab plane, with a harmonic mean of 4.60. Their density-of-states mass, with all bands and valleys, is 7.76 mₑ. At the edge's own wavevector, the next band of its spin lies 0.03 eV lower. Among the states within 0.1 eV of the edge, that vertical distance falls to zero.", "The magnetic cell is twice as large as the crystal's primitive cell. That folds the bands, so the next band can be the same one, brought from another wavevector."], "on_the_method": {"known_error": "We have no test on magnets or on bands as narrow as its electrons' and holes', whose masses depend strongly on the functional and the U, and whose real carriers often hop as small polarons."}}, "run_times": {"this_property": ["r²SCAN+U single point with band energies, 6 runs (40 atoms, 96 k-points, spin-polarised): from 71 s (bands at 2 k-points) to 14 min (bands at 320 k-points) on 16 vCPUs, summing to 48 min.", "BoltzTraP2, band interpolation and Boltzmann transport (40 atoms, 12 bands, 515 irreducible k-points): 5 s on 4 vCPUs (AMD EPYC).", "Together these used 13 vCPU-hours."]}}